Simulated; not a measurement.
{"step": "Cu(P(CH3)3)(acac)* → Cu(CH3C(O)CHC(CH2)O)(P(CH3)3)* + H*", "abbreviations": {"acac": "acetylacetonate, C5H7O2"}, "face": "Cu(111)", "about": "Part of a network of reactions for the thermal atomic layer deposition of Cu on itself. The slab was cut from the crystal at rev-vdW-DF2's lattice (a = 3.608 Å), and is 6.2 Å thick, with its lowest 50% of atoms held. In rev-vdW-DF2's tests of this slab with Cl, CO and an adatom, a finer k-mesh than the energies' moved an energy of adsorption by up to 0.02 eV (1.4%), a wider cell (where the site was the same) by 0.03 eV (2.2%), and more held layers by 0.04 eV (3.0%), where the percentages are of those energies' mean size.", "method": "Plane-wave PAW DFT in our DFT code. rev-vdW-DF2 made the structures and vibrations, from starts that learned potentials proposed, and r²SCAN+rVV10, optB88-vdW and RPBE are single points on those structures. optB88-vdW is close kin to rev-vdW-DF2, so their agreement shows little, and RPBE has no dispersion, so it binds large fragments too weakly. A star marks what is adsorbed. Each fragment is alone in its cell on a clean face, where a film that grows is crowded and rough. Energies are electronic, with no zero-point energy unless they say so. The slab is Cu100, with its lowest 50 atoms held, in a cell of 1.41 nm² by 25 Å, with a dipole correction. Its k-mesh is 2×2 shifted for structures and 3×3 shifted for energies, which are extrapolated from a Gaussian smearing of 0.2 eV. Each energy had a search for lower electronic states. rev-vdW-DF2's also tested for a magnet, and the other methods have spin only where it found one. Wavenumbers are with the slab held still, so by the reduced mass the stretch of a bond to one of its atoms is too low, by up to about half where that atom is much the lighter. Reactants and products are each at their lowest found, and apart, from runs that aren't among those timed here. For a metal complex that any cycle doses, a whole silane, H2, O2, O3 and N2O, that is only among the forms in which it lands from the gas. Free molecules and solids were relaxed in rev-vdW-DF2 too, in cells and meshes of their own, and each method has one cutoff for them and the slab. Atoms count as bonded within 1.22 times the sum of their covalent radii plus 0.1 Å, and hollows of different stacking aren't told apart.", "search": "The learned potential PET-MAD began 18 scans and 40 guesses with the bonds half made, and refined the lowest, which it also tried at 24 other places. Another learned potential climbed from 32 copies of the lowest tops. DFT tried 2 of the lowest paths, and a lower one may exist. Moves between sites and conformers are taken to be faster than the step. One calculator jumped between all these structures, which is the likely cause of any warning on its trajectory's energy.", "known_errors": ["Against 15 barriers of small molecules on Ru, Rh, Ir and NiAl, derived from measurements (three are those of functionals that match molecular beams, one of them RPBE), the mean absolute error was 0.41 eV (46% of the mean size) in rev-vdW-DF2, 0.50 (55%) in r²SCAN+rVV10, 0.35 (39%) in optB88-vdW and 0.16 (18%) in RPBE. On average rev-vdW-DF2 put the 7 from the gas 0.56 eV (77%) too low, the 5 splittings on the surface 0.29 eV (31%) too low and the 3 recombinations 0.28 eV (22%) too high. In rev-vdW-DF2, 29 differences between them of over 0.2 eV (0.87 on average) were 58% off, and 86% had the right sign. So rev-vdW-DF2 missed our pass mark (0.2 eV and 25%, with differences under 50% off and 85% right in sign). RPBE met it. Trends between faces are barely tested. No measured case had a halogen, a precursor or a large ligand, or was on Mo or a silicide.", "In all 26 whole reactions that were checked against tabulated enthalpies (of metal halides, carbonyls and RuO₄), all four methods put the way from the gaseous precursor to the film too far uphill, by a mean 1.6 to 1.9 eV a molecule (47% to 57% of the mean size). Their spread doesn't show this error, and how it's shared among the steps is unknown.", "A random 162 steps were searched again on PET-MAD alone, about three times as hard and from another seed. In rev-vdW-DF2 its top was over 0.1 eV lower (about 14% of a typical barrier) in 24, and that much higher in 11. Only 10 of the lower ones were converged saddles that lead to the products, and those were at most 0.5 eV lower.", "As a test of the program alone, VASP made r²SCAN+rVV10 single points on the same structures for 1099 steps of smaller fragments without spin. Its barriers differed from our DFT code's by a mean 0.004 eV (0.6% of their mean size), and by at most 0.03."], "outcome": "The top is a saddle that was converged on DFT's forces, with a negative curvature along its mode. DFT relaxations from its two sides gave the structures before and after it. Those could stop at 0.05 eV/Å, so either may be a shelf and no true minimum.", "top_above_the_reactants_eV": {"rev-vdW-DF2": 1.07, "r²SCAN+rVV10": 0.91, "optB88-vdW": 1.19, "RPBE": 1.4, "range": "0.49 eV, 43% of their mean size (0.28 eV without RPBE)"}, "top_above_the_free_molecule_eV": {"rev-vdW-DF2": -0.73, "r²SCAN+rVV10": -1.42, "optB88-vdW": -0.82, "RPBE": 1.65, "range": "3.07 eV, 266% of their mean size (0.69 eV without RPBE)", "signs": "differ, but only by RPBE's"}, "reaction_energy_eV": {"rev-vdW-DF2": 0.33, "r²SCAN+rVV10": 0.06, "optB88-vdW": 0.43, "RPBE": 0.68, "range": "0.62 eV, 165% of their mean size (0.37 eV without RPBE)", "signs": "agree"}, "rates": {"about": "By transition-state theory, at kT/h over the highest in free energy of the top and the two sides, with no tunnelling, diffusion or count of equivalent paths. Where two fragments meet, a constant is per site, and is to be multiplied by both coverages. The adsorbate's atoms vibrate harmonically on a rigid slab, with imaginary modes and those under 50 cm⁻¹ raised to that, which understates the entropy of what is loosely bound.", "°C": [200, 300, 400], "forward": {"rev-vdW-DF2_zero_point_change_to_the_top_eV": -0.18, "rev-vdW-DF2_prefactor_over_the_top_at_300_°C_per_s": "9.5e+11", "log10_rate_constant_per_s": {"rev-vdW-DF2": [2.5, 4.2, 5.4], "r²SCAN+rVV10": [4.2, 5.6, 6.6], "optB88-vdW": [1.2, 3.1, 4.5], "RPBE": [-1.0, 1.3, 2.9], "range": [5.2, 4.3, 3.7], "range_without_RPBE": [3.0, 2.5, 2.1]}}, "backward": {"rev-vdW-DF2_zero_point_change_to_the_top_eV": -0.05, "rev-vdW-DF2_prefactor_over_the_top_at_300_°C_per_s": "1.1e+13", "log10_rate_constant_per_s": {"rev-vdW-DF2": [5.6, 7.0, 7.9], "r²SCAN+rVV10": [4.4, 6.0, 7.1], "optB88-vdW": [5.3, 6.8, 7.7], "RPBE": [5.9, 7.2, 8.1], "range": [1.5, 1.2, 1.0], "range_without_RPBE": [1.2, 1.0, 0.8]}}, "from_the_gas": {"about": "Of an ideal gas that is trapped at every collision, and then either leaves or takes this step, on 15 sites a nm².", "collisions_per_site_and_s_at_10_Pa": [5200.0, 4700.0, 4400.0], "log10_chance_per_collision": {"rev-vdW-DF2": [0.0, 0.0, -0.1], "r²SCAN+rVV10": [0.0, 0.0, 0.0], "optB88-vdW": [0.0, 0.0, 0.0], "RPBE": [-22.4, -19.5, -17.4], "range": [22.4, 19.5, 17.4], "range_without_RPBE": [0.0, 0.0, 0.1]}}}, "in_rev-vdW-DF2": {"apart": {"Cu(P(CH3)3)(acac)*": "Cu to 3 Cu; C to 1 Cu", "Cu(CH3C(O)CHC(CH2)O)(P(CH3)3)*": "Cu to 3 Cu; C to 1 Cu (×2); O to 1 Cu", "H*": "H to 3 Cu"}, "along_the_path": {"before": {"eV_against_the_top_on_the_structures_mesh": -1.07, "parting_C11–H14_Å": 1.1, "bonded": "Cu to 2 Cu; C to 1 Cu"}, "top": {"eV_against_the_top_on_the_structures_mesh": 0.0, "parting_C11–H14_Å": 1.66, "bonded": "Cu to 3 Cu; C to 1 Cu (×2); H to 1 Cu; O to 1 Cu"}, "after": {"eV_against_the_top_on_the_structures_mesh": -0.46, "parting_C11–H14_Å": 2.56, "bonded": "Cu to 3 Cu; C to 1 Cu (×2); H to 3 Cu; O to 1 Cu"}}, "at_the_top": {"bonds_to_the_slab_Å": {"Cu1–Cu(s)": [2.43, 2.47, 2.68], "C8–Cu(s)": [2.2], "C11–Cu(s)": [2.31], "H14–Cu(s)": [1.63], "O15–Cu(s)": [2.13]}, "own_bonds_Å": {"C2–C6": 1.51, "Cu1–O7": 2.01, "C6–O7": 1.27, "C6–C8": 1.44, "C8–C10": 1.46, "C10–C11": 1.45, "Cu1–O15": 2.17, "C10–O15": 1.3, "Cu1–P20": 2.22, "C16–P20": 1.84, "P20–C21": 1.83, "P20–C25": 1.83}, "bader_charge_e": -0.33, "bader_charges_e": {"Cu1": 0.43, "C2": -0.0, "C6": 0.82, "O7": -1.14, "C8": -0.16, "C10": 0.69, "C11": -0.14, "O15": -1.13, "C16": -0.52, "P20": 1.58, "C21": -0.54, "C25": -0.54}, "work_function_eV": {"clean": 5.04, "with_it": 3.85}, "d_band_centre_of_the_bonded_atoms_when_clean_eV": -2.45, "largest_move_of_a_slab_atom_Å": 0.15, "wavenumbers_cm-1": "1006i 31 42 49 52 70 77 92 99 121 134 141 149 151 189 193 201 212 213 217 221 226 244 250 260 324 332 384 401 523 543 628 647 660 710 716 770 792 824 828 838 895 930 933 933 937 971 988 997 1029 1152 1209 1264 1266 1286 1327 1338 1374 1388 1389 1394 1398 1407 1407 1410 1414 1422 1427 1492 2912 2916 2929 2938 2989 2991 2996 3015 3020 3022 3022 3026 3033 3041 3105", "structure_Å": "Cu1 0.00 0.00 2.01; C2 -2.38 -3.31 3.38; H3 -1.60 -4.04 3.11; H4 -2.41 -3.25 4.48; H5 -3.36 -3.67 3.02; C6 -2.02 -1.95 2.82; O7 -0.80 -1.61 2.91; C8 -3.09 -1.14 2.31; H9 -4.09 -1.55 2.49; C10 -3.04 0.32 2.26; C11 -4.29 1.06 2.38; H12 -5.14 0.52 2.80; H13 -4.15 2.08 2.76; H14 -5.21 1.67 1.14; O15 -1.93 0.99 2.17; C16 0.70 0.62 5.13; H17 0.62 -0.47 5.26; H18 1.34 1.04 5.92; H19 -0.31 1.05 5.22; P20 1.35 0.99 3.46; C21 3.09 0.43 3.58; H22 3.59 0.87 4.46; H23 3.12 -0.66 3.64; H24 3.63 0.73 2.66; C25 1.49 2.81 3.48; H26 2.04 3.14 2.58; H27 0.49 3.26 3.44; H28 2.03 3.16 4.38; Cu(s) 0.97 0.96 0.00; Cu(s) -1.57 0.96 0.07; Cu(s) -0.34 -1.33 -0.05; Cu(s) -2.95 -1.36 0.12; Cu(s) -4.22 0.93 0.08"}}, "notes": ["Whatever has over nine atoms other than H is in a wider cell than the rest. Each energy is taken against its own cell's clean slab.", "In RPBE the reactant lies above the free molecule at this structure, so that method's rates here mean little."], "run_times": ["a search for a fragment's poses with the learned potential PET-MAD (128 atoms): 1,781 s on 16 vCPUs (AMD EPYC).", "a search for a step's saddles with the learned potential PET-MAD (128 atoms): 1,317 s on 16 vCPUs (AMD EPYC).", "rev-vdW-DF2 search for a saddle and its ends in our DFT code, with the learned potential PET-MAD choosing the steps (128 atoms): 3,524 s on 16 vCPUs (Intel Xeon).", "rev-vdW-DF2 relaxation of a slab in our DFT code (100 atoms): 52 s on 16 vCPUs (AMD EPYC).", "rev-vdW-DF2 single point on a slab in our DFT code, with a search for lower electronic states, 2 runs (100 atoms): 39 to 812 s each on 16 vCPUs (AMD EPYC, Intel Xeon).", "r²SCAN+rVV10 single point on a slab in our DFT code, with a search for lower electronic states, 2 runs (100 to 128 atoms): 264 to 368 s each on 16 vCPUs (AMD EPYC).", "optB88-vdW single point on a slab in our DFT code, with a search for lower electronic states, 2 runs (100 to 128 atoms): 163 to 194 s each on 16 vCPUs (AMD EPYC, Intel Xeon).", "RPBE single point on a slab in our DFT code, with a search for lower electronic states, 2 runs (100 to 128 atoms): 105 to 118 s each on 16 vCPUs (AMD EPYC, Intel Xeon).", "searches for saddles and their ends with a learned potential, and not DFT (128 atoms): 18 s on one shared H100.", "a run of our DFT code that needed more memory (128 atoms): 738 s on 16 vCPUs (Intel Xeon).", "rev-vdW-DF2 single point on a slab in our DFT code, with a search for lower electronic states (128 atoms): 675 s on 32 vCPUs (Intel Xeon).", "rev-vdW-DF2 force constants of an adsorbate by finite differences in our DFT code, 5 runs (128 atoms): 1,004 to 1,855 s each on 16 vCPUs (AMD EPYC, Intel Xeon)."]}